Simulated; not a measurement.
{"formula": "CaTa4O11", "space_group": "P6_322", "property": "core-level binding energy in X-ray photoemission", "of": {"line": "Ta 4f7/2"}, "method": {"name": "HSE06 without the valence electrons' spin–orbit coupling, with a core electron taken out of one atom in a supercell of 96 atoms, and the valence electrons relaxed (ΔSCF)", "program": "dft", "known_error": "In our tests without moments, this calculation in HSE06 put 15 measured lines of elements past Ti too low by 0.4 to 2.8 eV, so only differences between one element's crystals should be set against measurements."}, "notes": ["The hole leaves the supercell charged. The DFT code adds 0.40 eV for its periodic images, with the electrons' permittivity of 4.7 to 4.9 that it gives in r²SCAN.", "Counted from the valence band's top, an energy tells as much of that top as of the atom's charge, and a spectrum that is counted from the Fermi level would lie higher.", "By the DFT code's own estimate, its PAW data for the atom with the hole could move these energies by up to 0.25 eV.", "The sites of Ta are numbered as the structure lists them, and a value without a site is the mean over its atoms.", "The energies are the calculation's own, with no measured line to set their scale. In the supercell, the DFT code's search for a lower state of the electrons was off. Satellites, vibrations and surfaces are left out.", "The remaining notes are on the crystal's structure and ground state.", "In a wide-gap oxide of Ti, V, Nb, Ta, Mo or W, the gap in r²SCAN is typically 0 to 15% below the measured edge of absorption, by our tests.", "With spin–orbit coupling a gap in r²SCAN is usually too narrow, so it needn't be nearer the real one than the gap without."], "structure": {"cell": {"a": 6.222, "c": 12.287}, "sites": [["Ca", "2c", "1/3", "2/3", 0.25], ["Ta", "2d", "1/3", "2/3", 0.75], ["Ta", "6g", 0.6414, 0, 0], ["O", "4f", "1/3", "2/3", 0.034], ["O", "6g", 0.2457, 0, 0], ["O", "12i", 0.0545, 0.4343, 0.6557]], "relaxed_in": "r²SCAN", "starting_structure": "a measured one from the Crystallography Open Database"}, "values": {"binding_energy_from_the_valence_band_top_eV": 22.71, "binding_energy_from_the_valence_band_top_by_site_eV": {"Ta1": 22.62, "Ta2": 22.73}, "counted_from": "the valence band's top"}, "ground_state": {"method": "r²SCAN", "program": "dft", "energy_above_hull_meV_per_atom": 0, "magnetic_order": "none"}, "notes_on_the_results": {"notes": ["The same calculation in plain r²SCAN gives a mean of 23.80 eV. Part of that difference is the core's own, and alike in all of the element's crystals."]}, "run_times": {"this_property": ["HSE06 single point (32 atoms, 24 k-points): 49 s on 16 vCPUs (AMD EPYC).", "r²SCAN DFPT permittivity and Born charges with their ground state (32 atoms, 32 k-points, further k-points of its own for the field's response): 32 s on 16 vCPUs (AMD EPYC).", "pydefect, image-charge correction: 3 s on 4 vCPUs (AMD EPYC).", "HSE06 ΔSCF core-level binding energy from a ground state and a spin-polarised core-hole run, 2 runs (96 atoms, 2×2×2 k-mesh): 29 to 36 min each on 32 vCPUs.", "r²SCAN single point (32 atoms, 24 k-points): 20 s on 4 vCPUs (AMD EPYC).", "r²SCAN ΔSCF core-level binding energy from a ground state and a spin-polarised core-hole run, 2 runs (96 atoms, 2×2×2 k-mesh): 79 s to 1.9 min each on 16 vCPUs (AMD EPYC).", "Together these used 36 vCPU-hours."]}}